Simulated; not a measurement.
{"formula": "YHfGa6", "space_group": "P4/mmm", "property": "plasma frequency and Fermi velocity", "method": {"name": "r²SCAN", "program": "The DFT code and BoltzTraP2 26.3.1", "known_error": "In our tests on 28 metals, its plasma frequencies missed the measured ones by 13% in the median and were mostly too high, most of all in the magnets Fe and FeSn, at 1.7 and 2.6 times the measured."}, "notes": ["BoltzTraP2 interpolated the bands from 6095 irreducible k-points. The sums over the Fermi surface are at 300 K, without spin–orbit coupling. The plasma frequency is Drude's, unscreened. All electrons are taken to have one mean free path λ, which isn't calculated. Correlations that make electrons heavier are left out."], "values": {"plasma_frequency_eV": 5.8, "rms_fermi_velocity_1e5_m_per_s": 9.07, "resistivity_times_mean_free_path_1e-16_ohm_m2": 14.6, "lowest_plasma_frequency_eV": 5.73, "highest_plasma_frequency_eV": 5.94, "resistivity_times_mean_free_path_along_best_axis_1e-16_ohm_m2": 14.2, "resistivity_times_mean_free_path_along_worst_axis_1e-16_ohm_m2": 14.8}, "structure": {"cell": {"a": 4.154, "c": 8.299}, "sites": [["Y", "1a", 0, 0, 0], ["Hf", "1b", 0, 0, 0.5], ["Ga", "1c", 0.5, 0.5, 0], ["Ga", "1d", 0.5, 0.5, 0.5], ["Ga", "4i", 0, 0.5, 0.2592]], "relaxed_in": "r²SCAN", "starting_structure": "a calculated one from the Alexandria database"}, "ground_state": {"method": "r²SCAN", "program": "dft", "energy_above_hull_meV_per_atom": 41, "magnetic_order": "none"}, "notes_on_the_results": {"notes": ["The plasma frequency is 5.73 eV in the ab plane and 5.94 along c, with a root mean square of 5.80. On their own k-mesh, these sums have 0.28 states per eV and atom at the Fermi level.", "The resistivity times λ is 14.8 × 10⁻¹⁶ Ω m² in the ab plane and 14.2 along c, with a harmonic mean of 14.6."]}, "run_times": {"this_property": ["r²SCAN single point with band energies, 2 runs (8 atoms, 294 k-points): 14 s (bands at 65 k-points) and 17 s (bands at 147 k-points) on 4 vCPUs (AMD EPYC).", "r²SCAN single point with band energies, 11 runs (8 atoms, 294 k-points): from 9 s (bands at 320 k-points) to 34 s (bands at 2,312 k-points) on 16 vCPUs (AMD EPYC), summing to 3.4 min.", "BoltzTraP2, band interpolation and Boltzmann transport, 5 runs (8 atoms, 4 bands): from 11 s (65 irreducible k-points) to 67 s (2,312 irreducible k-points) on 4 vCPUs (AMD EPYC), summing to 2.2 min.", "BoltzTraP2, band interpolation and Boltzmann transport (8 atoms, 4 bands, 6,095 irreducible k-points): 5.1 min on 32 vCPUs (Intel Xeon).", "Together these used 3.8 vCPU-hours."]}}